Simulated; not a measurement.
{"formula": "Nb2RuB2", "space_group": "Immm", "property": "magnetic ground state among collinear orders", "method": {"name": "r²SCAN", "program": "dft", "known_error": "On metals with no moment on V to Ni or in an f shell in our tests, it told rightly whether a magnet has a net moment or is an antiferromagnet in 4 of 7, gave moments to 7 of 18 that have no magnetic order, and made weak magnets' moments several times too large. Its competing phases and elements may have used any of our builds. Put on one zero, their energies agreed within 0.13 meV per atom in nine of ten, but about one magnetic run in fifty ended in another state."}, "notes": ["The moments are spins alone, and a site's is that within a sphere whose radius is about 0.4 of its atom's shortest bond.", "The polarisation is averaged over about 0.1 eV."], "caution": "Some of these results are doubtful; see the notes after them.", "values": {"magnetic_order": "ferromagnetic", "kind_of_order_is_decided_in_this_method": false, "net_moment_μB_per_formula_unit": 0.23, "magnetisation_T": 0.045, "site_moments_μB": {"Ru": 0.21}, "spin_polarisation_at_fermi_level_percent": 6, "list_of_orders": [{"order": "parallel spins", "energy_meV_per_magnetic_atom": 0}, {"order": "spins opposed in all of the Ru–Ru pairs at 4.79 Å", "energy_meV_per_magnetic_atom": 0.5}, {"order": "spins opposed in half of the Ru–Ru pairs at 4.79 Å", "energy_meV_per_magnetic_atom": 2.3}, {"order": "no moments", "energy_meV_per_magnetic_atom": 7.5}]}, "structure": {"cell": {"a": 3.22, "b": 4.883, "c": 7.588}, "sites": [["Nb", "4i", 0, 0, 0.2938], ["Ru", "2b", 0, 0.5, 0.5], ["B", "4g", 0, 0.3168, 0]], "relaxed_in": "r²SCAN", "starting_structure": "a calculated one from the Alexandria database"}, "ground_state": {"method": "r²SCAN", "program": "dft", "energy_above_hull_meV_per_atom": 76}, "notes_on_the_results": {"notes": ["By their coarse meshes of k-points, the list's energies can be several meV off.", "The magnetic order is undecided, since the lowest states are too close to rank with confidence. The values are for one of them. DFT often gives a metal weak moments that the real one lacks, so this one's may not be real.", "This is the lowest state found from six collinear starts. The list's distances and energies, per Ru, are from rougher runs with fewer k-points, on the structure relaxed from parallel spins. With the two compared states relaxed and with the full k-points, the best other state lies 0.7 meV per Ru higher."]}}